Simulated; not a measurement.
{"formula": "Sc6AgAu5", "space_group": "Cmmm", "property": "plasma frequency and Fermi velocity", "method": {"name": "r²SCAN", "program": "The DFT code and BoltzTraP2 26.3.1", "known_error": "In our tests on 28 metals, its plasma frequencies missed the measured ones by 13% in the median and were mostly too high, most of all in the magnets Fe and FeSn, at 1.7 and 2.6 times the measured."}, "notes": ["BoltzTraP2 interpolated the bands from 2620 irreducible k-points. The sums over the Fermi surface are at 300 K, without spin–orbit coupling. The plasma frequency is Drude's, unscreened. All electrons are taken to have one mean free path λ, which isn't calculated. Correlations that make electrons heavier are left out."], "structure": {"cell": {"a": 4.77, "b": 14.442, "c": 6.783}, "sites": [["Sc", "4k", 0, 0, 0.2577], ["Sc", "8n", 0, 0.3316, 0.248], ["Ag", "2b", 0.5, 0, 0], ["Au", "2c", 0.5, 0, 0.5], ["Au", "4i", 0, 0.1531, 0], ["Au", "4j", 0, 0.1717, 0.5]], "relaxed_in": "r²SCAN", "starting_structure": "a calculated one from the Alexandria database"}, "values": {"plasma_frequency_eV": 4.44, "rms_fermi_velocity_1e5_m_per_s": 4.9, "resistivity_times_mean_free_path_1e-16_ohm_m2": 13.0, "lowest_plasma_frequency_eV": 4.07, "highest_plasma_frequency_eV": 4.94, "resistivity_times_mean_free_path_along_best_axis_1e-16_ohm_m2": 11.2, "resistivity_times_mean_free_path_along_worst_axis_1e-16_ohm_m2": 14.8}, "ground_state": {"method": "r²SCAN", "program": "dft", "energy_above_hull_meV_per_atom": 3, "magnetic_order": "none"}, "notes_on_the_results": {"notes": ["The plasma frequency is 4.94 eV along c, 4.25 along a and 4.07 along b, with a root mean square of 4.44. On their own k-mesh, these sums have 0.61 states per eV and atom at the Fermi level.", "The resistivity times λ is 11.2 × 10⁻¹⁶ Ω m² along c, 13.6 along a and 14.8 along b, with a harmonic mean of 13.0."]}, "run_times": {"this_property": ["r²SCAN single point with band energies, 12 runs (12 atoms, 192 k-points): from 11 s (bands at 70 k-points) to 39 s (bands at 873 k-points) on 16 vCPUs (AMD EPYC), summing to 5.2 min.", "BoltzTraP2, band interpolation and Boltzmann transport, 5 runs (12 atoms, 12 bands): from 5 s (70 irreducible k-points) to 36 s (2,620 irreducible k-points) on 4 vCPUs (Intel Xeon), summing to 64 s.", "Together these used 87 vCPU-minutes."]}}